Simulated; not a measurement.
{"formula": "NbMo2", "space_group": "Fmmm", "property": "plasma frequency and Fermi velocity", "method": {"name": "r²SCAN", "program": "The DFT code and BoltzTraP2 26.3.1", "known_error": "In our tests on 28 metals, its plasma frequencies missed the measured ones by 13% in the median and were mostly too high, most of all in the magnets Fe and FeSn, at 1.7 and 2.6 times the measured."}, "notes": ["BoltzTraP2 interpolated the bands from 711 irreducible k-points. The sums over the Fermi surface are at 300 K, without spin–orbit coupling. The plasma frequency is Drude's, unscreened. All electrons are taken to have one mean free path λ, which isn't calculated. Correlations that make electrons heavier are left out."], "caution": "The crystal's structure or ground state is in some doubt; see the notes after the results.", "values": {"plasma_frequency_eV": 7.8, "rms_fermi_velocity_1e5_m_per_s": 8.59, "resistivity_times_mean_free_path_1e-16_ohm_m2": 7.25, "lowest_plasma_frequency_eV": 7.51, "highest_plasma_frequency_eV": 8.06, "resistivity_times_mean_free_path_along_best_axis_1e-16_ohm_m2": 6.79, "resistivity_times_mean_free_path_along_worst_axis_1e-16_ohm_m2": 8.11}, "structure": {"cell": {"a": 3.193, "b": 4.545, "c": 13.504}, "sites": [["Nb", "4a", 0, 0, 0], ["Mo", "8i", 0, 0, 0.3301]], "relaxed_in": "r²SCAN", "starting_structure": "a calculated one, made by putting other elements into a structure from the Materials Project or the Crystallography Open Database and relaxing it with the learned potential PET-OMat"}, "ground_state": {"method": "r²SCAN", "program": "dft", "energy_above_hull_meV_per_atom": 45, "magnetic_order": "none"}, "notes_on_the_results": {"notes": ["The plasma frequency is 8.06 eV along a, 7.83 along b and 7.51 along c, with a root mean square of 7.80. On their own k-mesh, these sums have 0.52 states per eV and atom at the Fermi level.", "The resistivity times λ is 6.79 × 10⁻¹⁶ Ω m² along a, 6.98 along b and 8.11 along c, with a harmonic mean of 7.25.", "The remaining notes are on the crystal's structure and ground state.", "The crystal lies 45 meV per atom above another structure of this formula, one from OQMD in space group I4/mmm."]}, "run_times": {"this_property": ["r²SCAN single point with band energies, 3 runs (3 atoms, 945 k-points): from 9 s (bands at 264 k-points) to 15 s (bands at 711 k-points) on 4 vCPUs (AMD EPYC), summing to 34 s.", "BoltzTraP2, band interpolation and Boltzmann transport, 2 runs (3 atoms, 6 bands): 12 s (264 irreducible k-points) and 17 s (711 irreducible k-points) on 4 vCPUs (Intel Xeon).", "Together these used 4.2 vCPU-minutes."]}}